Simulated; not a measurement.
{"formula": "Tc", "space_group": "P6_3/mmc", "property": "sound speeds, the Debye temperature, and rough estimates of the thermal conductivity", "method": {"name": "Christoffel's equation for sound, starting from the crystal as relaxed in RPBE", "program": "dft", "run_in": "RPBE", "by_quantity": ["Debye temperature, longitudinal speed of sound, transverse speed of sound: RPBE, from the elastic constants"], "in_general": "The elastic constants, from strained cells in the ground state's own method, give the speeds and the Debye temperature. Cahill's model gives the conductivity of a glass, and Slack's formula a rough one for the crystal, with no scattering calculated and the anharmonicity guessed from Poisson's ratio. In our test on 51 measured crystals, with r²SCAN's elastic constants, Slack's was typically off by a factor of 2.6, either way. The ground state's own program gives the stresses. Our own scripts fit the elastic constants to them, and apply the published formulas."}, "structure": {"cell": {"a": 2.764, "c": 4.422}, "sites": [["Tc", "2c", "1/3", "2/3", 0.25]], "relaxed_in": "RPBE", "starting_structure": "a measured one from the Crystallography Open Database"}, "values": {"longitudinal_sound_speed_of_a_polycrystal_in_km/s": 6.41, "shear_sound_speed_of_a_polycrystal_in_km/s": 3.39, "Debye_mean_of_the_sound_speeds_in_km/s": 3.78, "highest_sound_speed_in_any_direction_in_km/s": 6.87, "lowest_sound_speed_in_any_direction_in_km/s": 3.2, "acoustic_impedance_of_a_polycrystal_in_MRayl": 71.2, "Debye_temperature_from_the_elastic_constants_in_K": 461, "least_lattice_thermal_conductivity_at_300_K_by_Cahill's_model_in_W/(m_K)": 1.04, "lattice_thermal_conductivity_at_300_K_by_Slack's_formula_in_W/(m_K)": null}, "notes_on_the_results": {"notes": ["Sound, from the elastic constants by the DFT code's RPBE: in a polycrystal 6.41 km/s lengthwise and 3.39 in shear, from a bulk modulus of 286 GPa, a shear modulus of 128 GPa and a density of 11.11 g/cm³. Its acoustic impedance is 71.2 MRayl.", "The three waves' speeds in km/s are 6.46, 3.32 and 3.20 along a; 6.87, 3.20 and 3.20 along c. Over all directions they range from 3.20 to 6.87.", "Debye temperature: 461 K, from a mean speed of 3.78 km/s, which is over the single crystal's directions and weights the slowest waves most.", "Cahill's model gives 1.04 W/(m K) at 300 K for the conductivity that its lattice would have as a glass, which is roughly the least that it could have.", "In RPBE it is a metal, whose electrons carry and scatter heat, so Slack's estimate is left out."]}, "run_times": {"this_calculation": ["RPBE relaxation in a fixed cell for the elastic constants, 2 runs (2 atoms, 15,979 k-points, 1 step): 5 to 10 s each on 4 vCPUs.", "RPBE relaxation in a fixed cell for the elastic constants, 2 runs (2 atoms, 15,979 k-points): 54 s (10 steps) and 84 s (8 steps) on 16 vCPUs.", "Together these used 38 vCPU-minutes."]}}